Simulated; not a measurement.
{"material": "amorphous SiO₂/largely crystalline HfO₂ with an oxide layer of 50% Lu and 50% V", "family": "dipole layers between amorphous silica and largely crystalline hafnia", "design": {"dopant": "V", "codopant": "Lu", "share": 50}, "added_cations_1e14_per_cm2": {"Lu": 3.63, "V": 3.63}, "method": "Learned potentials made this structure. NEP89 quenched the two films, and PET-MAD relaxed them, and then, with every mass set to 25 u, melted the middle of the stack at 5000 K, held it at 3200 K for 4.5 ps, cooled it to 1400 K in 9 ps and then to 100 K, and relaxed it. r²SCAN at 500 eV (PAW, Γ point, dipole correction) then relaxed it for up to 12 steps, towards 0.12 eV/Å. Atoms tagged 0 stayed where the potentials put them, and those tagged 2 moved as one body. The undoped stacks' and crystalline oxides' values were calculated beforehand in the DFT code, with the same PAW files. A threshold shift is the vacuum step of a blank, which is the same stack with a layer of HfO₂, less this stack's.", "check_against_measurements": "This method missed its check: for six elements, differences between mean shifts were 0.32 V off, where 0.25 was allowed and predicting no change gives 0.44. That supports a large change's direction, and not its size. The other quantities are unchecked. No measured shift was compared for Lu. No measured shift was compared for V.", "limits": "There is no silicon channel, gate metal or fixed charge, and the layer was put at the interface by hand. The potentials have no explicit long-range electrostatics. PET-MAD's energies favour large dipoles more than r²SCAN's do, so it probably exaggerates differences between layers. The slab's free faces can set its gap. The melt's height is fixed by an assumed volume for each oxide, which the added thickness mostly repeats.", "note": "This is one small glass. Its step scatters from glass to glass by 0.6 to 1.2 V, depending on the layer, so only the mean of many is a prediction. A state's shares are as the DFT code divides it among the atoms, and another division would give other shares.", "zero_of_the_shifts": "The blank only adds HfO₂ to HfO₂, which should shift nothing, yet its vacuum step lies 0.26 ± 0.05 V from that of the stack with no layer, for an unknown cause. So the zero of these shifts is unsure by about that much, and those from the blank were mostly more negative than the measured ones. This layer's mean shift is negative from the blank and positive from the stack with no layer, so the calculation doesn't show which way it moves a threshold.", "threshold_shift_of_all_cells_V": {"mean": -0.132, "standard_error": 0.076, "cells": 128, "mean_from_the_stack_with_no_layer": 0.132}, "r2SCAN": {"vacuum_step_hafnia_less_silica_eV": 0.078, "slab_gap_eV": 1.481, "highest_filled_state_shares": {"O": 0.96, "Si": 0.0, "Hf": 0.04, "Lu": 0.0, "V": 0.0}, "lowest_empty_state_shares": {"O": 0.25, "Si": 0.02, "Hf": 0.0, "Lu": 0.0, "V": 0.73}, "threshold_shift_V": -0.994, "largest_force_left_eV_per_angstrom": 0.065, "dopants": {"Lu": {"effective_coordination_number": 5.15, "oxygen_bond_angstrom": 2.201, "share_of_its_oxygens_on_Si": 0.11, "share_of_its_oxygens_on_Hf": 0.67}, "V": {"effective_coordination_number": 3.71, "oxygen_bond_angstrom": 1.706, "share_of_its_oxygens_on_Si": 0.5, "share_of_its_oxygens_on_Hf": 0.12}}, "Si_O_Si_bridges": 43, "oxygens_on_one_Si": 10, "O_O_bonds": 0}, "structure_from_the_learned_potentials": {"cell_angstrom": [10.5, 10.5, 30.0], "elements": "O O O O O O O O O O Si O O Si O Si O Si Si Si O O Si O Si Si O O O O O O O O O Si Si Si Si O O O O Si Si Si Si O O O O O O Si O Si Si Si O Si Si O O O Si O O O O O O O O O Hf O O Hf O O O O Hf Hf O Hf Hf O O O O O O O Hf Hf Hf O O O Hf O O O O Hf O O O O O Hf Hf O O O O Hf O O O Hf Hf O O Hf Hf O O O Hf O Hf O O Hf Hf O Hf O Hf O O O O O Lu O O O O O O O O V V V O O Lu V O O O Lu Lu O", "tags": "111111010110011001101100110001111110100000001100101011010100010101000000212212122222111121121111122112211112221212222211212122112222211111212211111111111111111111111111", "positions_angstrom": [[3.69, 2.067, 14.165], [5.245, 6.701, 13.681], [9.681, 10.018, 11.144], [1.403, 0.557, 10.259], [9.675, 5.924, 11.648], [9.78, 6.116, 14.346], [4.453, 9.65, 7.127], [9.414, 8.295, 13.095], [8.537, 1.467, 6.679], [7.85, 7.13, 10.307], [4.694, 5.854, 12.408], [7.376, 3.233, 5.366], [0.946, 4.693, 7.368], [3.197, 3.133, 13.003], [5.679, 0.4, 11.092], [6.876, 3.673, 9.289], [5.668, 2.308, 6.891], [6.101, 10.458, 12.605], [1.532, 2.124, 10.686], [7.638, 4.477, 6.407], [7.792, 4.496, 10.348], [6.986, 2.107, 9.715], [7.037, 1.801, 6.151], [3.736, 7.984, 9.186], [2.398, 2.38, 15.169], [0.007, 10.319, 9.84], [4.227, 7.091, 6.78], [0.634, 2.072, 6.959], [2.06, 8.692, 7.261], [7.525, 9.764, 12.476], [5.842, 5.709, 11.292], [3.54, 6.723, 11.633], [9.561, 0.608, 13.462], [0.354, 2.432, 11.807], [2.488, 0.066, 17.104], [10.15, 5.696, 7.391], [6.266, 6.896, 10.248], [1.544, 3.213, 7.697], [5.978, 0.838, 9.538], [6.539, 0.26, 5.774], [0.088, 8.867, 9.093], [5.784, 6.479, 8.756], [7.687, 3.846, 7.905], [4.573, 2.698, 8.017], [4.898, 8.18, 14.264], [3.886, 8.086, 10.768], [0.469, 8.68, 7.511], [9.09, 5.178, 6.266], [2.909, 9.13, 11.526], [5.279, 3.87, 8.931], [5.088, 9.322, 13.14], [10.352, 9.984, 6.735], [2.879, 2.5, 11.548], [9.098, 9.792, 12.601], [9.738, 0.863, 8.866], [10.079, 6.834, 12.936], [5.798, 6.813, 7.149], [8.779, 5.793, 10.304], [4.536, 1.378, 8.973], [9.944, 0.983, 7.265], [3.575, 8.362, 7.597], [5.516, 8.219, 10.802], [6.461, 5.6, 6.32], [1.826, 3.465, 13.925], [6.073, 9.755, 6.99], [6.226, 1.037, 13.829], [9.519, 5.755, 8.885], [6.605, 8.215, 6.838], [3.15, 3.108, 7.356], [6.627, 10.364, 8.406], [1.504, 2.949, 9.285], [10.481, 7.232, 6.994], [4.515, 1.306, 22.817], [1.113, 1.372, 14.955], [1.013, 8.027, 24.206], [1.01, 9.281, 22.623], [9.6, 3.149, 14.259], [6.262, 5.443, 23.106], [1.114, 2.051, 19.092], [1.015, 6.556, 22.819], [6.261, 4.068, 24.576], [8.009, 9.283, 22.624], [9.762, 5.444, 23.106], [4.515, 2.776, 24.208], [4.798, 2.643, 18.653], [1.184, 3.604, 20.518], [9.739, 1.184, 19.246], [9.649, 5.219, 20.971], [8.012, 6.559, 22.816], [9.764, 2.701, 20.66], [9.865, 1.648, 17.206], [1.016, 4.03, 22.626], [9.724, 7.904, 20.777], [6.272, 10.492, 20.9], [2.61, 6.3, 18.986], [0.994, 9.045, 20.404], [3.003, 1.633, 18.422], [2.764, 1.628, 24.634], [2.762, 4.069, 24.585], [6.282, 7.903, 20.807], [8.004, 3.782, 20.532], [9.758, 1.629, 24.634], [2.765, 6.88, 24.634], [6.33, 5.204, 20.98], [7.91, 10.323, 18.879], [6.342, 6.514, 19.35], [3.008, 7.149, 17.304], [6.262, 9.32, 24.582], [8.013, 1.311, 22.808], [4.513, 6.558, 22.815], [2.685, 10.255, 20.997], [9.76, 0.193, 23.107], [4.575, 3.899, 20.429], [6.261, 6.877, 24.633], [9.763, 6.879, 24.632], [4.519, 9.282, 22.621], [4.51, 4.031, 22.625], [2.762, 0.194, 23.106], [3.068, 7.894, 20.16], [7.936, 5.052, 18.912], [1.012, 1.306, 22.823], [4.502, 9.23, 20.526], [4.514, 8.027, 24.206], [9.723, 10.443, 20.97], [2.763, 9.32, 24.575], [8.013, 2.777, 24.202], [6.222, 1.249, 19.198], [5.991, 0.538, 16.937], [8.013, 4.035, 22.62], [6.267, 1.626, 24.631], [8.012, 8.028, 24.207], [9.761, 4.071, 24.578], [6.265, 0.191, 23.106], [2.775, 5.114, 20.952], [0.362, 10.024, 18.738], [9.778, 6.354, 19.324], [8.043, 9.035, 20.52], [0.976, 4.925, 19.027], [1.013, 2.779, 24.211], [8.104, 7.634, 18.84], [2.764, 5.441, 23.111], [9.758, 9.32, 24.579], [0.907, 7.478, 19.049], [3.001, 2.635, 20.411], [9.984, 8.369, 16.321], [8.123, 10.47, 15.655], [0.425, 10.388, 16.58], [9.73, 5.629, 17.11], [1.181, 7.102, 12.799], [7.978, 2.433, 18.831], [5.539, 8.219, 18.392], [7.719, 7.039, 16.057], [7.337, 2.658, 15.868], [6.269, 2.656, 20.714], [2.721, 2.74, 16.665], [0.039, 2.081, 13.565], [6.869, 1.075, 15.53], [2.192, 8.502, 13.059], [4.401, 0.081, 18.983], [5.516, 8.613, 15.662], [3.927, 8.947, 17.145], [9.357, 6.836, 15.937], [3.251, 8.219, 14.461], [1.23, 9.651, 13.572], [4.148, 4.412, 12.857], [8.81, 3.473, 17.106], [7.254, 8.952, 17.138], [4.596, 5.459, 19.045]]}, "structure_after_r2SCAN": {"cell_angstrom": [10.5, 10.5, 30.0], "elements": "O O O O O O O O O O Si O O Si O Si O Si Si Si O O Si O Si Si O O O O O O O O O Si Si Si Si O O O O Si Si Si Si O O O O O O Si O Si Si Si O Si Si O O O Si O O O O O O O O O Hf O O Hf O O O O Hf Hf O Hf Hf O O O O O O O Hf Hf Hf O O O Hf O O O O Hf O O O O O Hf Hf O O O O Hf O O O Hf Hf O O Hf Hf O O O Hf O Hf O O Hf Hf O Hf O Hf O O O O O Lu O O O O O O O O V V V O O Lu V O O O Lu Lu O", "tags": "111111010110011001101100110001111110100000001100101011010100010101000000212212122222111121121111122112211112221212222211212122112222211111212211111111111111111111111111", "positions_angstrom": [[3.548, 2.047, 14.177], [5.14, 6.647, 13.647], [9.52, 10.004, 11.079], [1.352, 0.526, 10.282], [9.717, 5.892, 11.564], [9.686, 5.992, 14.198], [4.453, 9.65, 7.127], [9.375, 8.245, 13.002], [8.537, 1.467, 6.679], [7.819, 7.109, 10.32], [4.625, 5.791, 12.369], [7.376, 3.233, 5.366], [0.946, 4.693, 7.368], [3.098, 3.104, 12.998], [5.646, 0.337, 11.044], [6.876, 3.673, 9.289], [5.668, 2.308, 6.891], [6.0, 10.368, 12.557], [1.468, 2.104, 10.675], [7.638, 4.477, 6.407], [7.784, 4.488, 10.346], [6.981, 2.106, 9.72], [7.037, 1.801, 6.151], [3.736, 7.984, 9.186], [2.209, 2.357, 15.118], [-0.044, 10.304, 9.851], [4.227, 7.091, 6.78], [0.634, 2.072, 6.959], [2.06, 8.692, 7.261], [7.4, 9.616, 12.491], [5.802, 5.66, 11.278], [3.488, 6.663, 11.576], [9.419, 0.571, 13.389], [0.239, 2.427, 11.717], [2.223, -0.07, 16.887], [10.15, 5.696, 7.391], [6.236, 6.868, 10.265], [1.544, 3.213, 7.697], [5.978, 0.838, 9.538], [6.539, 0.26, 5.774], [0.088, 8.867, 9.093], [5.784, 6.479, 8.756], [7.687, 3.846, 7.905], [4.573, 2.698, 8.017], [4.763, 8.122, 14.2], [3.843, 8.05, 10.768], [0.469, 8.68, 7.511], [9.09, 5.178, 6.266], [2.827, 9.085, 11.481], [5.279, 3.87, 8.931], [4.938, 9.263, 13.076], [10.352, 9.984, 6.735], [2.804, 2.45, 11.548], [8.977, 9.739, 12.55], [9.738, 0.863, 8.866], [10.053, 6.793, 12.863], [5.798, 6.813, 7.149], [8.76, 5.785, 10.285], [4.536, 1.378, 8.973], [9.944, 0.983, 7.265], [3.575, 8.362, 7.597], [5.474, 8.175, 10.825], [6.461, 5.6, 6.32], [1.698, 3.456, 13.861], [6.073, 9.755, 6.99], [6.067, 0.993, 13.714], [9.519, 5.755, 8.885], [6.605, 8.215, 6.838], [3.15, 3.108, 7.356], [6.627, 10.364, 8.406], [1.504, 2.949, 9.285], [10.481, 7.232, 6.994], [4.214, 1.082, 22.585], [0.936, 1.36, 14.826], [0.712, 7.803, 23.975], [0.709, 9.057, 22.392], [9.43, 3.142, 14.1], [5.961, 5.218, 22.874], [0.83, 1.802, 18.957], [0.714, 6.331, 22.587], [5.96, 3.844, 24.345], [7.708, 9.059, 22.392], [9.461, 5.22, 22.874], [4.214, 2.551, 23.976], [4.51, 2.46, 18.477], [0.872, 3.399, 20.307], [9.442, 0.985, 19.052], [9.358, 4.997, 20.744], [7.711, 6.334, 22.584], [9.454, 2.488, 20.458], [9.616, 1.536, 17.03], [0.715, 3.806, 22.395], [9.423, 7.691, 20.553], [5.982, 10.27, 20.673], [2.305, 6.066, 18.733], [0.7, 8.851, 20.167], [2.726, 1.428, 18.296], [2.463, 1.404, 24.402], [2.461, 3.845, 24.353], [5.994, 7.674, 20.608], [7.704, 3.578, 20.325], [9.457, 1.405, 24.402], [2.464, 6.655, 24.402], [6.04, 4.995, 20.742], [7.63, 10.137, 18.686], [6.039, 6.316, 19.135], [2.716, 6.896, 17.041], [5.961, 9.095, 24.35], [7.712, 1.087, 22.576], [4.212, 6.334, 22.583], [2.387, 10.038, 20.737], [9.459, -0.031, 22.875], [4.28, 3.709, 20.215], [5.96, 6.653, 24.401], [9.462, 6.655, 24.4], [4.218, 9.058, 22.39], [4.209, 3.806, 22.394], [2.461, -0.031, 22.874], [2.821, 7.7, 19.829], [7.655, 4.848, 18.68], [0.711, 1.082, 22.592], [4.23, 9.01, 20.294], [4.213, 7.803, 23.974], [9.439, 10.218, 20.74], [2.462, 9.096, 24.343], [7.712, 2.553, 23.971], [5.938, 1.072, 19.01], [5.785, 0.52, 16.77], [7.712, 3.811, 22.389], [5.966, 1.402, 24.399], [7.711, 7.804, 23.976], [9.46, 3.847, 24.346], [5.964, -0.034, 22.874], [2.463, 4.919, 20.701], [0.062, 9.817, 18.489], [9.483, 6.164, 19.124], [7.748, 8.823, 20.314], [0.648, 4.689, 18.783], [0.712, 2.555, 23.979], [7.805, 7.436, 18.618], [2.462, 5.217, 22.879], [9.457, 9.096, 24.347], [0.625, 7.257, 18.854], [2.714, 2.443, 20.228], [9.917, 8.215, 16.086], [7.925, 10.327, 15.542], [0.162, 10.291, 16.364], [9.469, 5.524, 16.926], [1.152, 7.078, 12.759], [7.683, 2.237, 18.639], [5.25, 8.049, 18.218], [7.557, 7.034, 15.768], [7.208, 2.58, 15.674], [5.973, 2.451, 20.527], [2.432, 2.687, 16.632], [-0.112, 2.066, 13.461], [6.714, 0.996, 15.411], [2.101, 8.507, 13.026], [4.128, -0.113, 18.758], [5.32, 8.567, 15.603], [3.592, 8.731, 16.993], [9.188, 6.74, 15.744], [3.121, 8.17, 14.428], [1.112, 9.63, 13.537], [4.077, 4.358, 12.825], [8.588, 3.382, 17.005], [7.003, 8.804, 16.995], [4.307, 5.269, 18.82]]}, "run_times": ["melt and quench of 2 cells with the learned potential PET-MAD, 64 runs (168 atoms): 2,407 to 5,410 s each on 4 vCPUs (AMD EPYC, Intel Xeon).", "r²SCAN relaxation, 128 runs (168 atoms): 108 to 1,601 s each on 16 vCPUs (AMD EPYC, Intel Xeon).", "HSE06 single point, 4 runs (168 atoms): 664 to 1,218 s each on 16 vCPUs (AMD EPYC, Intel Xeon)."]}